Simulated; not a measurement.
{"formula": "Ca2Mn2Si2C", "space_group": "I4/mmm", "property": "orbital make-up of the electronic states", "method": {"name": "r²SCAN+rVV10, with Löwdin's projections of the states", "program": "our DFT code", "known_error": "In our tests on 61 crystals, our DFT code and VASP agreed within 0.05 eV on a centre and 1 point on a share nine times in ten, but another choice of orbitals often changes a share by 10 to 60% of itself, and typically moves a centre by 0.1 eV, or by 0.3 for an early metal's d and 0.7 for a metal's p."}, "notes": ["Our DFT code projects the states on free atoms' orbitals, made orthogonal by Löwdin's method, and our own script averages over energy, so counts and shares are approximate.", "A shell's centre is the mean energy of the middle 80% of its filled states, over all its element's atoms, and its marks are the means around their 10% and 90% points. Its count includes its share of the bonds, so a formally empty shell has one too.", "Energies are from the Fermi level, and states are counted down to −12 eV, or −17 for Si 3p and C 2p. A shell may have gaps between its marks, so its centre is a mean and needn't be a level. Weight in a distant band can pull a mark far out, and the centre too.", "Densities of states are of both spins, and are converged to about 5%, except beside narrow peaks and in dips. Those at the Fermi level are averaged over about 0.1 eV, so beside a steep edge they take in its tail.", "The rest of the states lies in shells that aren't named, such as most elements' outer s, or in no orbital, as between the atoms. Most metals' empty p shells aren't projected on, so their neighbours' counts and shares take in part of that weight.", "The empty d shell of Ca is projected on for the shares, and not for the counts.", "The d shell of Ca is wide enough to take in part of the neighbours' states, so its weight at the Fermi level can be too high.", "The remaining notes are on the crystal's structure and ground state.", "r²SCAN+rVV10 can give a metal moments that are too large, or that the real one lacks, and can choose the wrong order."], "caution": "The crystal's structure or ground state is in some doubt; see the notes after the results.", "structure": {"cell": {"a": 4.037, "c": 14.911}, "sites": [["Ca", "4e", 0, 0, 0.1691], ["Mn", "4c", 0, 0.5, 0], ["Si", "4e", 0, 0, 0.3896], ["C", "2a", 0, 0, 0]], "relaxed_in": "r²SCAN+rVV10", "starting_structure": "a calculated one from the Alexandria database"}, "values": {"filled_shells": {"Mn 3d": {"electrons_per_atom": 5.6, "centre_eV": -3.42, "lower_mark_eV": -5.5, "upper_mark_eV": -1.5}, "Si 3p": {"electrons_per_atom": 3.6, "centre_eV": -2.76, "lower_mark_eV": -5.0, "upper_mark_eV": -1.0}, "C 2p": {"electrons_per_atom": 3.5, "centre_eV": -4.29, "lower_mark_eV": -6.3, "upper_mark_eV": -1.7}}, "states_at_the_fermi_level_per_eV_per_atom": 0.33, "mean_states_per_eV_per_atom_in_ranges_from_the_fermi_level": {"−1.5 to 0 eV": 0.31, "−0.3 to 0 eV": 0.2, "0 to 0.3 eV": 0.68, "0 to 1.5 eV": 0.78}, "shares_at_the_fermi_level_percent": {"Mn 3d": 41, "Ca 3d": 22, "Si 3p": 16, "C 2p": 7, "the rest": 14}, "states_at_the_fermi_level_per_eV_per_atom_of_its_element": {"Ca 3d": 0.26, "Mn 3d": 0.47, "Si 3p": 0.18, "C 2p": 0.17}}, "ground_state": {"method": "r²SCAN+rVV10", "program": "our DFT code", "energy_above_hull_meV_per_atom": 121, "magnetic_order": "antiferromagnetic", "kind_of_order_is_decided_in_this_method": false}, "notes_on_the_results": {"notes": ["Within 1.5 eV of the Fermi level the density of states, per eV and atom and averaged over about 0.1 eV, is highest (1.00) at +0.50 eV. It stays above half of that from +0.08 to +1.38 eV. Within 1.5 eV of the Fermi level it is lowest (0.16) at −0.25 eV.", "The remaining notes are on the crystal's structure and ground state.", "The crystal's strongest bonds, judged by their lengths, formed layers before its relaxation, and now form a three-dimensional network.", "The magnetic order is undecided, since the lowest states are too close to rank with confidence."]}, "run_times": {"this_property": ["Our DFT code, r²SCAN+rVV10 single point with density of states, 2 runs (14 atoms, 243 k-points, 1,280-point k-mesh for the density of states, spin-polarised): 60 to 90 s each on 16 vCPUs (Intel Xeon).", "Of these, the runs added for the analysis of the shells (methods run: r²SCAN+rVV10) used 24 vCPU-minutes.", "Of these, the runs added for the analysis of the Fermi level (methods run: r²SCAN+rVV10) used 16 vCPU-minutes.", "A calculation may also rest on runs that weren't added for it."]}}